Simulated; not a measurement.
{"formula": "LaCuW2O8", "space_group": "P-1", "property": "relaxed structure and formation energy", "method": {"name": "r²SCAN", "program": "dft", "known_error": "On oxides and halides in our tests, it missed measured formation enthalpies by 0.07 eV per atom and volumes by 1% on average. Its competing phases and elements may have used any of our builds. Put on one zero, their energies agreed within 0.13 meV per atom in nine of ten, but about one magnetic run in fifty ended in another state."}, "notes": ["The values with spin–orbit coupling rest on a further run, with no atom moved. All the others leave it out.", "The hull is built from a list of measured and predicted phases of these elements, in the same method. Most of those were relaxed by a learned potential and then loosely by DFT, which in a few left the potential's cell as it was.", "In our tests the cohesive energies of 22 transition metals missed by 0.4 eV per atom on average, and a compound carries its elements' errors in proportion.", "A label such as W1 counts that element's sites, in the structure's order.", "The formation energy is relative to double hcp La, fcc Cu, bcc W and O₂ molecules.", "Our list of phases has no other structure of this formula, so none was compared.", "r²SCAN binds monovalent Cu in oxides too weakly against divalent Cu and the metal, by about 0.1 eV for each Cu atom in our test against measurement. So it makes Cu₂O unstable against CuO and Cu, though the real one is stable.", "r²SCAN puts Cu's and Ag's filled d levels too high, so such a compound's gap is typically 0.8 to 1.5 eV too narrow, and can close."], "values": {"formation_energy_eV_per_atom": -2.468, "energy_above_hull_meV_per_atom": 13, "cohesive_energy_eV_per_atom": 6.34, "band_gap_eV": 1.5, "gap_is_direct": false, "least_direct_gap_eV": 1.56, "density_g_per_cm3": 7.1, "volume_Å3_per_atom": 13.6, "magnetic_order": "none", "formation_energy_with_spin_orbit_eV_per_atom": -2.459, "band_gap_with_spin_orbit_eV": 1.45, "least_direct_gap_with_spin_orbit_eV": 1.5, "dimensions_of_bonding": 3, "is_polar": false, "nearest_neighbours_Å": {"W–O": 1.75, "Cu–O": 1.86, "La–O": 2.42}, "neighbours": {"La": "8 O at 2.42 to 2.64 Å", "Cu": "3 O (1 at 1.86, 1 at 1.91 and 1 at 2.12 Å) [CuO₃, with angles of 99, 109 and 148°]", "W1": "6 O (3 at 1.79 to 1.81 and 3 at 2.04 to 2.19 Å) [WO₆ octahedron, uneven bonds, angles 71 to 106°]", "W2": "6 O (5 at 1.75 to 2.04 and 1 at 2.42 Å) [WO₆ octahedron, uneven bonds, angles 73 to 105°]", "O1": "1 W at 1.81 Å, 1 Cu at 1.86 Å (W–O–Cu 157°) and 1 La at 2.64 Å", "O2": "2 W at 1.96 and 2.04 Å (108° apart) and 1 La at 2.48 Å", "O3": "1 W at 1.82 Å and 2 La at 2.49 and 2.64 Å", "O4": "1 W at 1.79 Å, 1 Cu at 2.12 Å (W–O–Cu 108°) and 1 La at 2.52 Å", "O5 and O7": "1 W at 1.75 to 1.79 Å and 1 La at 2.42 to 2.53 Å", "O6": "2 W at 1.86 and 2.19 Å (114° apart) and 1 La at 2.50 Å", "O8": "1 Cu at 1.91 Å and 3 W (1 at 2.04, 1 at 2.13 and 1 at 2.42 Å)"}, "shortest_distances_of_other_pairs_Å": {"Cu–W": 3.16, "W–W": 3.24, "La–Cu": 3.38, "La–W": 3.56}, "lowest_mixture_of_other_formulas": [{"formula": "La2W3O12", "space_group": "C2/c", "share_of_atoms": 0.708, "formation_energy_eV_per_atom": -2.867, "structure_is_from": "the Materials Project"}, {"formula": "WO3", "space_group": "Pbcn", "share_of_atoms": 0.167, "formation_energy_eV_per_atom": -2.313, "structure_is_from": "the Materials Project"}, {"formula": "CuO", "space_group": "C2/c", "share_of_atoms": 0.083, "formation_energy_eV_per_atom": -0.771, "structure_is_from": "the Materials Project"}, {"formula": "Cu", "share_of_atoms": 0.042}], "energy_above_that_mixture_meV_per_atom": 13}, "measured": ["Measured at an unlisted temperature: a = 7.270 Å, b = 7.430 Å, c = 7.593 Å, α = 114.93°, β = 116.30° and γ = 90.36° (Boehlke and Müller-Buschbaum, Journal of the Less Common Metals, 1990; COD 2002489). The relaxed volume is 0.8% larger. In the measured cell, the relaxed fractional coordinates put every atom within 0.24 Å of its measured place. One Cu atom's 3 nearest O in the measured crystal lie at a mean of 2.07 Å, and in the relaxed one the same atoms lie at a mean of 1.97 Å. Either the calculation or the measurement may be at fault, since published coordinates are often much less sure than the cell.", "Measured: volume 13.50 Å³/atom (diffraction)."], "structure": {"cell": {"a": 7.235, "b": 7.453, "c": 7.653, "alpha": 115.33, "beta": 115.44, "gamma": 90.98}, "sites": [["La", "2i", 0.1797, 0.2823, 0.4537], ["Cu", "2i", 0.2252, 0.6914, -0.0341], ["W", "2i", 0.2703, 0.2999, 0.0312], ["W", "2i", 0.3565, 0.9002, 0.7074], ["O", "2i", 0.052, 0.3092, 0.0883], ["O", "2i", 0.1495, 0.9962, 0.8041], ["O", "2i", 0.1802, 0.6476, 0.5567], ["O", "2i", 0.1987, 0.371, 0.8189], ["O", "2i", 0.2942, 0.9856, 0.5136], ["O", "2i", 0.3883, 0.1683, 0.2531], ["O", "2i", 0.4611, 0.5292, 0.2636], ["O", "2i", 0.4814, 0.8261, 0.0116]], "relaxed_in": "r²SCAN", "before_relaxation": {"source": "a measured one from the Crystallography Open Database", "space_group": "P-1", "cell": {"a": 7.27, "b": 7.43, "c": 7.593, "alpha": 114.93, "beta": 116.3, "gamma": 90.36}, "sites": [["La", "2i", 0.18, 0.2791, 0.4472], ["Cu", "2i", 0.2411, 0.7103, 0.0056], ["W", "2i", 0.2684, 0.2992, 0.0256], ["W", "2i", 0.3512, 0.8928, 0.7069], ["O", "2i", 0.05, 0.312, 0.084], ["O", "2i", 0.147, 0.989, 0.802], ["O", "2i", 0.179, 0.642, 0.553], ["O", "2i", 0.187, 0.354, 0.8], ["O", "2i", 0.291, 0.977, 0.506], ["O", "2i", 0.391, 0.174, 0.256], ["O", "2i", 0.454, 0.535, 0.258], ["O", "2i", 0.486, 0.83, 0.012]]}}, "notes_on_the_results": {"notes": ["DFT reaches this structure both by itself and after a learned potential has taken the relaxation's first steps. No distortion of lower symmetry was looked for, except any that an order of spins or orbitals brings, so the crystal may be unstable against one.", "Through its 8 O, La shares edges with 1 La and 2 W, and corners with 2 Cu and 6 W. Through its 3 O, Cu shares corners with 2 La and 5 W. Through its 6 O, W1 shares edges with 1 La and 2 W, and corners with 3 La and 3 Cu. Through its 6 O, W2 shares edges with 1 La and 3 W, and corners with 3 La and 2 Cu.", "The relaxed crystal is itself among the listed phases, one from the Materials Project, and the Materials Project or the COD lists a sample in its space group.", "No moments survive from a start with parallel spins.", "The band gap is indirect, from the zone-boundary point k = (0, 0.5, 0) to a point near k = (0.3, −0.19, 0.23). The least direct gap lies at the zone-boundary point k = (0, 0.5, −0.5). Here k is in the reciprocal axes of the conventional cell."]}, "run_times": {"relaxation_and_ground_state": ["The learned potential PET-MAD, first guess at the structure, which DFT may not use (24 atoms): 18 s on 4 vCPUs (AMD EPYC).", "r²SCAN single point, 3 runs (24 atoms): from 10 s (36 k-points, spin-polarised) to 17 s (5×5×5 k-mesh) on 16 vCPUs (AMD EPYC), summing to 39 s.", "r²SCAN single point (24 atoms, 3×3×3 k-mesh): 26 s on 4 vCPUs (Intel Xeon).", "r²SCAN relaxation, 2 runs (24 atoms): 14 s (3×3×3 k-mesh, 6 steps) and 15 s (36 k-points, 7 steps) on 16 vCPUs (AMD EPYC).", "r²SCAN single point with band energies, 2 runs (24 atoms, 36 k-points): 10 s (bands at 44 k-points) and 18 s (bands at 126 k-points) on 16 vCPUs (AMD EPYC).", "r²SCAN+SOC single point with band energies (24 atoms, 3×3×3 k-mesh, bands at 14 k-points): 27 s on 16 vCPUs (AMD EPYC).", "Together these used 36 vCPU-minutes."]}}